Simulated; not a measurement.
{"formula": "Mn4FeC2", "space_group": "C2", "property": "relaxed structure and formation energy", "method": {"name": "r²SCAN", "program": "dft", "known_error": "On magnetic metals in our tests, it missed measured formation enthalpies by 0.08 eV per atom and volumes by 2% on average. Its competing phases and elements may have used any of our builds. Put on one zero, their energies agreed within 0.13 meV per atom in nine of ten, but about one magnetic run in fifty ended in another state."}, "notes": ["A learned potential took the relaxation's first steps, and DFT finished it. No distortion of lower symmetry was looked for, except any that an order of spins or orbitals brings, so the crystal may be unstable against one.", "The hull is built from a list of measured and predicted phases of these elements, in the same method. Most of those were relaxed by a learned potential and then loosely by DFT, which in a few left the potential's cell as it was.", "In our tests the cohesive energies of 22 transition metals missed by 0.4 eV per atom on average, and a compound carries its elements' errors in proportion.", "The states at the Fermi level are averaged over about 0.1 eV.", "A label such as Mn1 counts that element's sites, in the structure's order.", "r²SCAN puts the magnetic metals Cr, Fe and Co too low in energy beside many of their compounds, so one that has been made can seem unstable, most of all where that element is among its competing phases. In our tests, the formation energies of CoSb, Co₂P, Zr₂Co, HfCo₂, FeGe, FeSi and Cr₃Si lay about 0.1 to 0.2 eV per atom above measured ones, but those of Pt's alloys with Cr or Fe (CrPt₃, FePt, FePt₃ and Fe₃Pt) lay about as far below.", "r²SCAN can give a metal moments that are too large, or that the real one lacks, and can choose the wrong order.", "r²SCAN's large moments on Mn made several metals' volumes over 5% too large in our tests."], "caution": "Some of these results are doubtful; see the notes after them.", "structure": {"cell": {"a": 11.81, "b": 4.65, "c": 5.242, "beta": 97.12}, "sites": [["Mn", "2a", 0, 0, 0], ["Mn", "2b", 0, 0.1787, 0.5], ["Mn", "4c", 0.0996, 0.6738, 0.6676], ["Mn", "4c", 0.1026, 0.4977, 0.165], ["Mn", "4c", 0.2115, 0.1665, 0.5623], ["Fe", "4c", 0.2161, 0.9933, 0.0649], ["C", "4c", 0.1122, 0.2642, 0.8348], ["C", "4c", 0.1135, 0.8969, 0.3338]], "relaxed_in": "r²SCAN", "before_relaxation": {"source": "a calculated one from the Materials Project", "space_group": "C2", "cell": {"a": 11.59, "b": 4.489, "c": 5.003, "beta": 97.37}, "sites": [["Mn", "2a", 0, 0, 0], ["Mn", "2b", 0, 0.1463, 0.5], ["Mn", "4c", 0.0972, 0.6596, 0.665], ["Mn", "4c", 0.0989, 0.4835, 0.1702], ["Mn", "4c", 0.2178, 0.1617, 0.5606], ["Fe", "4c", 0.2168, 0.9948, 0.0614], ["C", "4c", 0.1133, 0.2583, 0.8303], ["C", "4c", 0.1145, 0.8901, 0.3284]]}}, "values": {"formation_energy_eV_per_atom": 0.038, "energy_above_hull_meV_per_atom": 104, "cohesive_energy_eV_per_atom": 4.65, "band_gap_eV": 0.0, "states_at_fermi_level_per_eV_per_atom": 0.5, "unenhanced_sommerfeld_coefficient_mJ_per_K2_per_mol_of_atoms": 1.18, "density_g_per_cm3": 6.97, "volume_Å3_per_atom": 10.2, "magnetic_order": "ferrimagnetic", "kind_of_order_is_decided_in_this_method": true, "net_moment_μB_per_formula_unit": 3.52, "dimensions_of_bonding": 3, "is_polar": true, "nearest_neighbours_Å": {"Mn–C": 2.0, "Fe–C": 2.02}, "neighbours": {"Mn1": "4 C (2 at 2.07 and 2 at 2.12 Å), 2 Fe at 2.53 Å and 8 Mn at 2.69 to 2.75 Å", "Mn2": "4 C (2 at 2.10 and 2 at 2.14 Å) and 10 Mn at 2.48 to 2.75 Å", "Mn3": "3 C (1 at 2.06, 1 at 2.09 and 1 at 2.72 Å, the nearest two 144° apart), 2 Fe at 2.58 and 2.78 Å and 10 Mn at 2.66 to 2.79 Å [1 more C at 2.88 Å]", "Mn4": "3 C (1 at 2.05, 1 at 2.06 and 1 at 2.76 Å, the nearest two 146° apart), 3 Fe (1 at 2.59, 1 at 2.75 and 1 at 2.78 Å) and 9 Mn at 2.59 to 2.80 Å [1 more C at 2.93 Å]", "Mn5": "3 C (1 at 2.00, 1 at 2.01 and 1 at 2.33 Å, the nearest two 103° apart), 8 Mn at 2.48 to 2.79 Å and 3 Fe (1 at 2.54, 1 at 2.74 and 1 at 2.75 Å)", "Fe": "3 C (1 at 2.02, 1 at 2.04 and 1 at 2.29 Å, the nearest two 100° apart), 9 Mn at 2.53 to 2.78 Å and 2 Fe at 2.58 Å", "C1": "6 Mn (5 at 2.01 to 2.10 and 1 at 2.76 Å) and 2 Fe at 2.04 and 2.29 Å", "C2": "7 Mn (6 at 2.00 to 2.33 and 1 at 2.72 Å) and 1 Fe at 2.02 Å"}, "lowest_mixture_of_other_formulas": [{"formula": "Mn2C", "space_group": "Pnnm", "share_of_atoms": 0.857, "formation_energy_eV_per_atom": -0.077, "structure_is_by_analogy": true}, {"formula": "Fe", "share_of_atoms": 0.143}], "energy_above_that_mixture_meV_per_atom": 104}, "notes_on_the_results": {"notes": ["Through its 3 to 4 C, each Mn shares edges with 1 to 6 Mn and 0 to 2 Fe, and corners with 10 to 15 Mn (Mn–C–Mn 66 to 146°) and 2 to 6 Fe. Through its 3 C, Fe shares edges with 2 Mn, and corners with 15 Mn and 2 Fe (Fe–C–Fe 73°).", "The formation energy is relative to antiferromagnetic δ-Mn (lower in r²SCAN than its usual form), ferromagnetic bcc Fe and graphite.", "Another structure of this formula, one from the Materials Project in space group C2 too, with much the same sites, lies 18 meV per atom above the crystal.", "A non-collinear magnetic order, of which none was calculated, is likely to be lower."]}, "run_times": {"relaxation_and_ground_state": ["The learned potential PET-OMat, first guess at the structure, which DFT may not use (14 atoms): 11 s on 4 vCPUs (AMD EPYC).", "r²SCAN single point (14 atoms, 72 k-points, spin-polarised): 7.8 min on 4 vCPUs (Intel Xeon 6975P-C).", "r²SCAN relaxation, 3 runs (14 atoms, spin-polarised): from 7 s (288 k-points, 7 steps) to 9 s (360 k-points, 9 steps) on one H100 GPU, summing to 24 s.", "r²SCAN relaxation (14 atoms, 288 k-points, spin-polarised, 6 steps): 2.1 min on 4 vCPUs (Intel Xeon 6975P-C).", "r²SCAN relaxation, 2 runs (14 atoms, 288 k-points, spin-polarised, 8 steps): 53 to 74 s each on 16 vCPUs.", "r²SCAN single point, 90 runs: from 25 s (14 atoms, 360 k-points, light settings) to 7.2 min (14 atoms, 360 k-points, spin-polarised, light settings) on 4 vCPUs, summing to 2.7 h.", "r²SCAN single point with band energies (14 atoms, 720 k-points, bands at 418 k-points, spin-polarised): 1.7 min on 16 vCPUs (Intel Xeon).", "Together these used 13 vCPU-hours and 24 s of an H100."]}}